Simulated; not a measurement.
{"formula": "Hf2RuSi2", "space_group": "Immm", "property": "plasma frequency and Fermi velocity", "method": {"name": "r²SCAN", "program": "The DFT code and BoltzTraP2 26.3.1", "known_error": "In our tests on 28 metals, its plasma frequencies missed the measured ones by 13% in the median and were mostly too high, most of all in the magnets Fe and FeSn, at 1.7 and 2.6 times the measured."}, "notes": ["BoltzTraP2 interpolated the bands from 1024 irreducible k-points. The sums over the Fermi surface are at 300 K, without spin–orbit coupling. The plasma frequency is Drude's, unscreened. All electrons are taken to have one mean free path λ, which isn't calculated. Correlations that make electrons heavier are left out."], "caution": "The crystal's structure or ground state is in some doubt; see the notes after the results.", "structure": {"cell": {"a": 3.818, "b": 5.228, "c": 8.121}, "sites": [["Hf", "4i", 0, 0, 0.2934], ["Ru", "2b", 0, 0.5, 0.5], ["Si", "4g", 0, 0.2722, 0]], "relaxed_in": "r²SCAN", "starting_structure": "a calculated one from the Alexandria database"}, "values": {"plasma_frequency_eV": 3.58, "rms_fermi_velocity_1e5_m_per_s": 4.24, "resistivity_times_mean_free_path_1e-16_ohm_m2": 17.0, "lowest_plasma_frequency_eV": 2.71, "highest_plasma_frequency_eV": 4.24, "resistivity_times_mean_free_path_along_best_axis_1e-16_ohm_m2": 12.1, "resistivity_times_mean_free_path_along_worst_axis_1e-16_ohm_m2": 29.2}, "ground_state": {"method": "r²SCAN", "program": "dft", "energy_above_hull_meV_per_atom": 38, "magnetic_order": "none"}, "notes_on_the_results": {"notes": ["The plasma frequency is 4.24 eV along a, 3.62 along b and 2.71 along c, with a root mean square of 3.58. On their own k-mesh, these sums have 0.44 states per eV and atom at the Fermi level.", "The resistivity times λ is 12.1 × 10⁻¹⁶ Ω m² along a, 16.9 along b and 29.2 along c, with a harmonic mean of 17.0.", "The remaining notes are on the crystal's structure and ground state.", "Another structure of this formula, one from OQMD in space group P4/mbm, lies 23 meV per atom below the crystal."]}, "run_times": {"this_property": ["r²SCAN single point with band energies, 4 runs (5 atoms, 576 k-points): from 12 s (bands at 152 k-points) to 33 s (bands at 408 k-points) on 4 vCPUs, summing to 96 s.", "r²SCAN single point with band energies (5 atoms, 576 k-points, bands at 1,024 k-points): 14 s on 16 vCPUs (Intel Xeon).", "BoltzTraP2, band interpolation and Boltzmann transport, 3 runs (5 atoms, 4 bands): from 5 s (152 irreducible k-points) to 7 s (1,024 irreducible k-points) on 4 vCPUs (AMD EPYC), summing to 17 s.", "Together these used 11 vCPU-minutes."]}}